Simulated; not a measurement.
{"formula": "Ni3Ir2B2", "space_group": "C2/m", "property": "orbital make-up of the electronic states", "method": {"name": "r²SCAN, with Löwdin's projections of the states", "program": "our DFT code", "known_error": "In our tests on 61 crystals, our DFT code and VASP agreed within 0.05 eV on a centre and 1 point on a share nine times in ten, but another choice of orbitals often changes a share by 10 to 60% of itself, and typically moves a centre by 0.1 eV, or by 0.3 for an early metal's d and 0.7 for a metal's p."}, "notes": ["Our DFT code projects the states on free atoms' orbitals, made orthogonal by Löwdin's method, and our own script averages over energy, so counts and shares are approximate.", "A shell's centre is the mean energy of the middle 80% of its filled states, over all its element's atoms, and its marks are the means around their 10% and 90% points. Its count includes its share of the bonds, so a formally empty shell has one too.", "Energies are from the Fermi level, and states are counted down to −12 eV, or −17 for B 2p. A shell may have gaps between its marks, so its centre is a mean and needn't be a level. Weight in a distant band can pull a mark far out, and the centre too.", "Densities of states are of both spins, and are converged to about 5%, except beside narrow peaks and in dips. Those at the Fermi level are averaged over about 0.1 eV, so beside a steep edge they take in its tail.", "The rest of the states lies in shells that aren't named, such as most elements' outer s, or in no orbital, as between the atoms. Most metals' empty p shells aren't projected on, so their neighbours' counts and shares take in part of that weight.", "These states are calculated without spin–orbit coupling, which would split Ir 5d."], "values": {"filled_shells": {"Ni 3d": {"electrons_per_atom": 8.8, "centre_eV": -2.24, "lower_mark_eV": -4.7, "upper_mark_eV": -0.6}, "Ir 5d": {"electrons_per_atom": 7.9, "centre_eV": -3.69, "lower_mark_eV": -6.8, "upper_mark_eV": -0.6}, "B 2p": {"electrons_per_atom": 2.7, "centre_eV": -5.3, "lower_mark_eV": -8.0, "upper_mark_eV": -2.4}}, "states_at_the_fermi_level_per_eV_per_atom": 0.78, "mean_states_per_eV_per_atom_in_ranges_from_the_fermi_level": {"−1.5 to 0 eV": 1.27, "−0.3 to 0 eV": 0.99, "0 to 0.3 eV": 0.59, "0 to 1.5 eV": 0.42}, "shares_at_the_fermi_level_percent": {"Ni 3d": 47, "Ir 5d": 44, "B 2p": 4, "the rest": 5}, "states_at_the_fermi_level_per_eV_per_atom_of_its_element": {"Ni 3d": 0.85, "Ir 5d": 1.19, "B 2p": 0.12}}, "structure": {"cell": {"a": 8.213, "b": 2.807, "c": 6.725, "beta": 113.44}, "sites": [["Ni", "2a", 0, 0, 0], ["Ni", "4i", 0.1178, 0, 0.4327], ["Ir", "4i", 0.3359, 0, 0.1975], ["B", "4i", 0.3457, 0, 0.7575]], "relaxed_in": "r²SCAN", "starting_structure": "a calculated one from the Alexandria database"}, "ground_state": {"method": "r²SCAN", "program": "our DFT code", "energy_above_hull_meV_per_atom": 59, "magnetic_order": "none"}, "notes_on_the_results": {"notes": ["Within 1.5 eV of the Fermi level the density of states, per eV and atom and averaged over about 0.1 eV, is highest (1.53) at −1.00 eV. Within 1.5 eV of the Fermi level it is lowest (0.28) at the upper end of that range."]}, "run_times": {"this_property": ["Our DFT code, r²SCAN single point with density of states (7 atoms, 14×14×14 k-mesh, 26×26×26 k-mesh for the density of states): 87 s on 16 vCPUs (AMD EPYC)."]}}